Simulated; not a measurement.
{"formula": "ZrNbC2", "space_group": "R-3m", "property": "surface energy and work function", "of": {"face": "(1 0 -1 4)", "termination": "ZrNbC2, with ZrNbC2 at 2.29 Å beneath it as cut"}, "method": {"name": "r²SCAN on a slab", "program": "dft", "known_error": "In our r²SCAN tests, work functions were 0.2 eV too low on average and up to 0.7 (37 faces of 16 crystals), and five elements' mean surface energies within 21% of measurement; compounds' are untested."}, "notes": ["The surface stress is rough: in our test on one face of a metal, it went from 0.8 to 1.9 N/m with the mesh and the thickness.", "The slab is bare and stoichiometric. A learned potential (PET-OMat) chose its cut and starting positions, from which r²SCAN relaxed it. A reconstruction may have been missed, and no other thickness was tried."], "structure": {"cell": {"a": 3.24, "c": 15.938}, "sites": [["Zr", "3a", 0, 0, 0], ["Nb", "3b", 0, 0, 0.5], ["C", "6c", 0, 0, 0.2461]], "relaxed_in": "r²SCAN", "starting_structure": "a calculated one from the Materials Project", "slab": {"atoms": 28, "thickness_A": 16.1, "surface_cell": {"a": 3.24, "b": 6.5, "gamma": 90.0}}}, "values": {"surface_energy_J_per_m2": 1.58, "work_function_eV": 3.53, "tensile_surface_stress_averaged_over_directions_N_per_m": 3.3, "outer_atoms_move_out_from_slab_middle_A": {"C": 0.01, "Zr": -0.05, "Nb": -0.17}}, "ground_state": {"method": "r²SCAN", "program": "dft", "energy_above_hull_meV_per_atom": 0, "magnetic_order": "none"}, "notes_on_the_results": {"notes": ["The cut breaks 19.0 Zr–Nb (3.25 Å), 9.5 Nb–C (2.26 Å), 9.5 Nb–Nb (3.24 Å), 9.5 Zr–C (2.33 Å) and 9.5 Zr–Zr (3.24 Å) bonds per nm², for the two new faces together."]}, "run_times": {"this_property": ["The learned potential PET-OMat, first guess at the structure, which DFT may not use (4 atoms): 9 s on 4 vCPUs (Intel Xeon).", "The learned potential PET-OMat, screening and relaxations of candidate slabs, 3 runs (at most 112 atoms): from 21 s (1 face) to 81 s (13 faces) on 16 vCPUs (AMD EPYC), summing to 2.1 min.", "r²SCAN relaxation in a fixed cell (28 atoms, 72 k-points, cell with vacuum, 6 steps): 51 s on 4 vCPUs (AMD EPYC 9R45).", "r²SCAN single point, 2 runs: 39 s (4 atoms, 4,437 k-points) and 71 s (28 atoms, 153 k-points, cell with vacuum) on 4 vCPUs (Intel Xeon 6975P-C).", "r²SCAN relaxation in a fixed cell, 3 runs (cell with vacuum): from 32 s (24 atoms, 84 k-points, 7 steps) to 1.9 min (48 atoms, 42 k-points, 6 steps) on 16 vCPUs, summing to 3.1 min.", "r²SCAN single point, 5 runs: from 20 s (8 atoms, 2,210 k-points) to 2.3 min (48 atoms, 90 k-points, cell with vacuum) on 16 vCPUs, summing to 5.7 min.", "r²SCAN single point (4 atoms, 4,080 k-points): 53 s on 4 vCPUs (Intel Xeon).", "Together these used 3.2 vCPU-hours.", "These runs were for 4 cuts of its faces together."]}}